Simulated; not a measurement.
{"formula": "Pb2As3O6Br", "space_group": "P2_1/m", "property": "electric field gradients and quadrupole couplings", "method": {"name": "r²SCAN", "program": "dft", "known_error": "In our tests on 74 crystals, 83 quadrupole couplings of various elements lay typically 10% from the measured ones, and within 25% four times in five, though small ones can be far off."}, "notes": ["The gradients are for atoms at rest. Vzz is the tensor's principal value of largest size. A coupling is the size of eQVzz/h, for the isotope's tabulated quadrupole moment Q (Stone, IAEA, INDC(NDS)-0833, 2021). A site's number counts its element's sites in the structure's order.", "Spin–orbit coupling is left out, which can move the gradients at and beside Pb. In our tests it moved some heavy elements' by next to nothing, and Bi's in Bi₂Se₃ by over half.", "We haven't compared a gradient at Pb1 and Pb2 with measurement, so the known error doesn't cover it.", "The remaining notes are on the crystal's structure and ground state.", "The gap in r²SCAN is typically 20 to 30% too narrow, by our tests.", "With spin–orbit coupling a gap in r²SCAN is usually too narrow, so it needn't be nearer the real one than the gap without."], "structure": {"cell": {"a": 8.344, "b": 5.378, "c": 10.776, "beta": 107.48}, "sites": [["Pb", "2e", 0.0315, 0.25, 0.221], ["Pb", "2e", 0.157, 0.25, 0.6076], ["As", "2e", 0.6002, 0.25, 0.1845], ["As", "2e", 0.6037, 0.25, 0.8352], ["As", "2e", 0.7346, 0.25, 0.5831], ["O", "2e", 0.7655, 0.25, 0.7597], ["O", "2e", 0.7998, 0.25, 0.2977], ["O", "4f", 0.1185, 0.509, 0.4087], ["O", "4f", 0.4809, 0.0032, 0.7368], ["Br", "2e", 0.1919, 0.25, 0.9236]], "relaxed_in": "r²SCAN", "starting_structure": "a calculated one from the Materials Project"}, "values": {"sites": {"Pb1": {"Vzz_1e21_V_per_m2": -28.7, "asymmetry": 0.18}, "Pb2": {"Vzz_1e21_V_per_m2": -7.64, "asymmetry": 0.32}, "As1": {"Vzz_1e21_V_per_m2": -28.1, "asymmetry": 0.22, "isotope": "75As", "quadrupole_coupling_size_MHz": 211, "highest_NQR_line_MHz": 106}, "As2": {"Vzz_1e21_V_per_m2": -26.9, "asymmetry": 0.04, "isotope": "75As", "quadrupole_coupling_size_MHz": 202, "highest_NQR_line_MHz": 101}, "As3": {"Vzz_1e21_V_per_m2": -29.1, "asymmetry": 0.3, "isotope": "75As", "quadrupole_coupling_size_MHz": 219, "highest_NQR_line_MHz": 111}, "O1": {"Vzz_1e21_V_per_m2": 11.3, "asymmetry": 0.5, "isotope": "17O", "quadrupole_coupling_size_MHz": 6.97, "highest_NQR_line_MHz": 2.0}, "O2": {"Vzz_1e21_V_per_m2": 8.57, "asymmetry": 0.33, "isotope": "17O", "quadrupole_coupling_size_MHz": 5.31, "highest_NQR_line_MHz": 1.56}, "O3": {"Vzz_1e21_V_per_m2": 7.98, "asymmetry": 0.4, "isotope": "17O", "quadrupole_coupling_size_MHz": 4.94, "highest_NQR_line_MHz": 1.44}, "O4": {"Vzz_1e21_V_per_m2": 10.2, "asymmetry": 0.72, "isotope": "17O", "quadrupole_coupling_size_MHz": 6.33, "highest_NQR_line_MHz": 1.75}, "Br": {"Vzz_1e21_V_per_m2": -5.62, "asymmetry": 0.09, "Vzz_axis": "along a", "isotope": "79Br", "quadrupole_coupling_size_MHz": 41.9, "highest_NQR_line_MHz": 21.0}}}, "ground_state": {"method": "r²SCAN", "program": "dft", "energy_above_hull_meV_per_atom": 0, "magnetic_order": "none"}, "notes_on_the_results": {"notes": ["By Löwdin's projections, Br's p orbital along the axis of Vzz holds 1.88 electrons, and the two across it 1.83 each on average. These counts move charge from anions to cations, so they compare only between sites with like neighbours, and to about 0.03 electron. In our tests an imbalance of under 0.2 electron followed the gradient poorly."]}, "run_times": {"this_property": ["r²SCAN single point with electric field gradients (24 atoms, 96 k-points): 27 s on 16 vCPUs (AMD EPYC).", "r²SCAN single point (24 atoms, 96 k-points): 22 s on 16 vCPUs (AMD EPYC).", "Together these used 13 vCPU-minutes."]}}